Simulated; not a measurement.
{"formula": "Ca3AlN3", "space_group": "P2_1/c", "property": "electronic permittivity and Born charges", "method": {"name": "HSE06 perturbation theory, with the ions held, on the structure from r²SCAN", "program": "dft", "known_error": "In our tests of HSE06 on 19 crystals without moments, the electronic permittivity was typically 2% from the measured one, and at worst 35% too low."}, "notes": ["Those differ slightly, which adds to the error of any difference between the runs, and can by itself fail a check.", "The indices and the reflectance, at normal incidence, hold well below the gap and above the vibrations, and the polarisability is by Clausius and Mossotti's relation. A single permittivity is a mean over directions, and the single index and the reflectance follow from the mean electronic permittivity. The principal indices are listed lowest first, and the birefringence is their spread.", "Tensors have x along a and y in the plane of a and b, and a Born tensor is that of the atom at its site's listed position, with a row for each direction of the field. An element's sites are numbered in the structure's order.", "The structure's stability wasn't tested in HSE06.", "The remaining notes are on the crystal's structure and ground state.", "The gap in r²SCAN is typically 20 to 30% too narrow, by our tests."], "caution": "Some of these results are doubtful; see the notes after them.", "structure": {"cell": {"a": 6.854, "b": 6.099, "c": 9.761, "beta": 93.83}, "sites": [["Ca", "4e", 0.076, 0.1419, 0.1495], ["Ca", "4e", 0.3529, 0.7175, 0.8047], ["Ca", "4e", 0.3729, 0.2069, 0.9238], ["Al", "4e", 0.1601, 0.5904, 0.0601], ["N", "4e", 0.1033, 0.0389, 0.3823], ["N", "4e", 0.2585, 0.6242, 0.5288], ["N", "4e", 0.3397, 0.0685, 0.6762]], "relaxed_in": "r²SCAN", "starting_structure": "a calculated one from the Materials Project"}, "values": {"electronic_permittivity": 4.96, "refractive_index": 2.23, "principal_refractive_indices": [2.208, 2.233, 2.239], "birefringence": 0.031, "reflectance_below_the_gap": 0.145, "electronic_polarisability_Å3_per_formula_unit": 13.8, "electronic_permittivity_tensor": [[4.88, 0, -0.01], [0, 5.01, 0], [-0.01, 0, 4.98]], "born_charges_e": [{"site": "Ca1", "mean": 2.25, "tensor": [[2.12, 0.06, -0.01], [0.02, 2.33, -0.06], [-0.01, -0.12, 2.3]]}, {"site": "Ca2", "mean": 2.15, "tensor": [[2.1, 0.06, -0.17], [-0.04, 2.06, -0.07], [-0.09, -0.11, 2.29]]}, {"site": "Ca3", "mean": 2.21, "tensor": [[2.15, -0.08, -0.08], [-0.04, 2.27, 0.02], [-0.1, 0, 2.21]]}, {"site": "Al", "mean": 2.14, "tensor": [[2.32, 0.3, 0.37], [0.27, 2.16, -0.17], [0.29, -0.21, 1.96]]}, {"site": "N1", "mean": -2.92, "tensor": [[-3.08, 0.15, 0.01], [0.05, -2.58, 0.23], [0.23, 0.13, -3.11]]}, {"site": "N2", "mean": -2.89, "tensor": [[-2.64, 0.22, 0.17], [0.25, -3.33, -0.08], [0.02, -0.04, -2.71]]}, {"site": "N3", "mean": -2.94, "tensor": [[-2.97, -0.16, -0.28], [-0.28, -2.91, -0.09], [-0.34, -0.08, -2.94]]}]}, "ground_state": {"method": "r²SCAN", "program": "dft", "energy_above_hull_meV_per_atom": 0, "magnetic_order": "none"}, "notes_on_the_results": {"notes": ["The field's k-mesh was a little too coarse. So HSE06's response is corrected by two thirds of the change that r²SCAN shows from that mesh to a converged one, since HSE06's electronic permittivity changed by about that share in our tests. Uncorrected, the mean electronic permittivity is 4.89."]}, "run_times": {"this_property": ["HSE06 single point (28 atoms, 8 k-points): 20 s on 16 vCPUs (AMD EPYC).", "HSE06 DFPT permittivity and Born charges with their ground state (28 atoms, 8 k-points): 12 min on 16 vCPUs (AMD EPYC).", "r²SCAN DFPT permittivity and Born charges with their ground state (28 atoms, 8 k-points): 64 s on 16 vCPUs (AMD EPYC).", "r²SCAN DFPT permittivity and Born charges with their ground state (28 atoms, 24 k-points, further k-points of its own for the field's response): 89 s on 4 vCPUs (Intel Xeon Platinum 8488C).", "Together these used 3.7 vCPU-hours."]}}